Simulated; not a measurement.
{"formula": "Cs3InBi2", "space_group": "Ibam", "property": "relaxed structure and formation energy", "method": {"name": "r²SCAN+rVV10", "program": "dft"}, "notes": ["A learned potential took the relaxation's first steps, and DFT finished it. No distortion of lower symmetry was looked for, except any that an order of spins or orbitals brings, so the crystal may be unstable against one.", "The values with spin–orbit coupling rest on a further run, with no atom moved. All the others leave it out.", "The hull is built from a list of measured and predicted phases of these elements, in the same method. Most of those were relaxed by a learned potential and then loosely by DFT, which in a few left the potential's cell as it was.", "Without spin–orbit coupling, which lowers free atoms of Tl, Pb, Bi and Po, the cohesive energy is too high.", "A label such as Cs1 counts that element's sites, in the structure's order.", "The formation energy is relative to bcc Cs, fcc In and rhombohedral Bi.", "Our list of phases has no other structure of this formula, so none was compared.", "Its two gaps alone don't show whether spin–orbit coupling has inverted the bands.", "Without spin–orbit coupling, the gap in r²SCAN+rVV10 of a compound of Pb, Bi or Po can be far wider than the real one, as it is in PbTe and Bi₂Te₃.", "With spin–orbit coupling a gap in r²SCAN+rVV10 is usually too narrow, unless the bands are inverted, so it needn't be nearer the real one than the gap without."], "caution": "Some of these results are doubtful; see the notes after them.", "structure": {"cell": {"a": 9.006, "b": 16.504, "c": 7.787}, "sites": [["Cs", "4a", 0, 0, 0.25], ["Cs", "8j", 0.2205, 0.3311, 0], ["In", "4b", 0.5, 0, 0.25], ["Bi", "8j", 0.1806, 0.5977, 0]], "relaxed_in": "r²SCAN+rVV10", "before_relaxation": {"source": "a calculated one from the Alexandria database", "space_group": "Ibam", "cell": {"a": 9.424, "b": 16.689, "c": 8.013}, "sites": [["Cs", "4a", 0, 0, 0.25], ["Cs", "8j", 0.1966, 0.327, 0], ["In", "4b", 0.5, 0, 0.25], ["Bi", "8j", 0.1827, 0.5929, 0]]}}, "values": {"formation_energy_eV_per_atom": -0.536, "energy_above_hull_meV_per_atom": 16, "cohesive_energy_eV_per_atom": 2.22, "band_gap_eV": 0.48, "gap_is_direct": false, "least_direct_gap_eV": 0.49, "density_g_per_cm3": 5.35, "volume_Å3_per_atom": 48.22, "magnetic_order": "none", "formation_energy_with_spin_orbit_eV_per_atom": -0.536, "band_gap_with_spin_orbit_eV": 0.21, "least_direct_gap_with_spin_orbit_eV": 0.26, "dimensions_of_bonding": 3, "is_polar": false, "nearest_neighbours_Å": {"In–Bi": 3.01, "Cs–Bi": 3.8}, "neighbours": {"Cs1": "4 Bi at 3.83 Å and 6 Cs (2 at 3.89 and 4 at 4.23 Å)", "Cs2": "5 Bi at 3.80 to 4.41 Å, 2 In at 3.94 Å and 4 Cs (2 at 4.23 and 2 at 4.76 Å)", "In": "4 Bi at 3.01 Å, 2 In at 3.89 Å and 4 Cs at 3.94 Å", "Bi": "2 In at 3.01 Å (81° apart) and 6 Cs at 3.80 to 4.08 Å [1 more Cs at 4.41 Å]"}, "lowest_mixture_of_other_formulas": [{"formula": "Cs7In4Bi6", "space_group": "P-1", "share_of_atoms": 0.515, "formation_energy_eV_per_atom": -0.53, "structure_is_from": "the Materials Project"}, {"formula": "Cs6InBi3", "space_group": "P2_1/m", "share_of_atoms": 0.455, "formation_energy_eV_per_atom": -0.579, "structure_is_by_analogy": true}, {"formula": "CsBi", "space_group": "P2_1/c", "share_of_atoms": 0.03, "formation_energy_eV_per_atom": -0.541, "structure_is_from": "the Materials Project"}], "energy_above_that_mixture_meV_per_atom": 16}, "notes_on_the_results": {"notes": ["With a gap as narrow as this crystal's, r²SCAN+rVV10 can put the wrong valley lowest, as it does in Ge.", "No moments survive from a start with parallel spins.", "The band gap is indirect, from a point near k = (0, 0.5, 0) to Γ. At their nearest, the two edges' k-points lie 0.19 Å⁻¹ apart. The least direct gap lies at Γ. Here k is in the reciprocal axes of the conventional cell."], "on_the_method": {"known_error": "On compounds with a large volume per atom in our tests, it missed measured formation enthalpies by 0.06 eV per atom and volumes by 1.7% on average. Its competing phases and elements may have used any of our builds. Put on one zero, their energies agreed within 0.13 meV per atom in nine of ten, but about one magnetic run in fifty ended in another state."}}, "run_times": {"relaxation_and_ground_state": ["The learned potential PET-MAD, first guess at the structure, which DFT may not use (12 atoms): 11 s on 4 vCPUs (AMD EPYC).", "r²SCAN+rVV10 single point, 2 runs (12 atoms): 12 s (24 k-points) and 19 s (16 k-points, spin-polarised) on 4 vCPUs (Intel Xeon).", "r²SCAN+rVV10 relaxation, 2 runs (12 atoms): 10 s (75 k-points, 2 steps) and 18 s (32 k-points, 7 steps) on 16 vCPUs (Intel Xeon).", "r²SCAN+rVV10 single point with band energies, 2 runs (12 atoms, 48 k-points): 10 s (bands at 11 k-points) and 28 s (bands at 62 k-points) on 16 vCPUs (Intel Xeon).", "r²SCAN+rVV10+SOC single point with band energies, 2 runs (12 atoms, 24 k-points): 13 s (bands at 12 k-points) and 24 s (with a search for the band edges over many further k-points) on 16 vCPUs.", "Together these used 30 vCPU-minutes."]}}